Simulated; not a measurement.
{"formula": "Sr2AgSn3", "space_group": "Pmm2", "property": "Mössbauer parameters", "of": {"nucleus": "119Sn"}, "method": {"name": "r²SCAN", "program": "dft", "known_error": "In our tests its isomer shifts missed 27 measured ones by 0.12 mm/s on average, and its splittings were typically a quarter off, and too large for tin(II)."}, "notes": ["The parameters are for atoms at rest. Velocities are for the γ ray of 23.87 keV. The splitting has the sign of eQVzz, for the excited level's tabulated quadrupole moment Q of −132 mb (Stone, IAEA, INDC(NDS)-0833, 2021). A site's number counts its element's sites in the structure's order.", "The isomer shift is against CaSnO₃ or SnO₂, from the density at the nucleus by a straight line that is fitted to the measured shifts of 27 sites. How well it ranks similar crystals hasn't been tested.", "Spin–orbit coupling is left out, which can move the gradients at and beside Sn. In our tests it moved some heavy elements' by next to nothing, and Bi's in Bi₂Se₃ by over half.", "Where the asymmetry is near 1, the signs and Vzz's axis say little."], "values": {"sites": {"Sn1": {"isomer_shift_mm_per_s": 2.03, "quadrupole_splitting_mm_per_s": -1.5, "Vzz_1e21_V_per_m2": 16.9, "asymmetry": 0.65, "Vzz_axis": "along b"}, "Sn2": {"isomer_shift_mm_per_s": 1.87, "quadrupole_splitting_mm_per_s": -1.41, "Vzz_1e21_V_per_m2": 16.2, "asymmetry": 0.56, "Vzz_axis": "along c (towards a neighbouring Sn)"}, "Sn3": {"isomer_shift_mm_per_s": 1.98, "quadrupole_splitting_mm_per_s": -0.98, "Vzz_1e21_V_per_m2": 10.4, "asymmetry": 0.91, "Vzz_axis": "along b"}}, "mean_isomer_shift_mm_per_s": 1.96}, "structure": {"cell": {"a": 4.745, "b": 4.829, "c": 8.143}, "sites": [["Sr", "1a", 0, 0, 0], ["Sr", "1b", 0, 0.5, 0.4975], ["Ag", "1c", 0.5, 0, 0.3188], ["Sn", "1c", 0.5, 0, 0.6492], ["Sn", "1d", 0.5, 0.5, 0.18], ["Sn", "1d", 0.5, 0.5, 0.8364]], "relaxed_in": "r²SCAN", "starting_structure": "a calculated one from the Alexandria database"}, "ground_state": {"method": "r²SCAN", "program": "dft", "energy_above_hull_meV_per_atom": 39, "magnetic_order": "none"}, "notes_on_the_results": {"notes": ["By Löwdin's projections, Sn1's valence shell holds 1.39 s and 2.99 p electrons, of which the p orbital along the axis of Vzz holds 0.80 electrons, and the two across it 1.10 each on average; Sn2's valence shell holds 1.38 s and 3.21 p electrons, of which the p orbital along the axis of Vzz holds 0.86 electrons, and the two across it 1.17 each on average; Sn3's valence shell holds 1.31 s and 2.84 p electrons, of which the p orbital along the axis of Vzz holds 0.83 electrons, and the two across it 1.00 each on average. These counts move charge from anions to cations, so they compare only between sites with like neighbours, and to about 0.03 electron. In our tests such counts followed large changes of a gradient, but not always those of about 10%. In a few test crystals an s electron was worth about +3.6 mm/s of shift, and a p electron −0.4."]}, "run_times": {"this_property": ["r²SCAN single point with electric field gradients (6 atoms, 2,016 k-points): 23 s on 16 vCPUs (AMD EPYC).", "r²SCAN single point with electric field gradients (6 atoms, 1,000 k-points): 48 s on 4 vCPUs (Intel Xeon).", "r²SCAN single point (6 atoms, 486 k-points): 36 s on 4 vCPUs (AMD EPYC).", "Together these used 12 vCPU-minutes."]}}